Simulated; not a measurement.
{"formula": "AgCuS", "space_group": "Pnma", "property": "point defect", "of": {"defect": "Ag on Cu's site"}, "method": {"name": "r²SCAN supercell at one k-point, searched from several starting structures in PBEsol, corrected for its size, and set against HSE06's band edges", "program": "VASP 6.6.1, with our DFT code for the band edges and the permittivity, and pydefect 0.10.1 for the correction"}, "notes": ["Aligned by the mean electrostatic potential, HSE06's valence-band top lies 0.68 eV below r²SCAN's, and its conduction-band bottom 0.12 eV below r²SCAN's, whose gap is 0.66 eV with the supercell's settings. Unless it is said below, a deep level stays put while those edges move, so its depth changes by that edge's shift.", "An electron that might trap itself beside it wasn't sought. Only the nearest neighbours are listed, so longer bonds may be left out.", "The remaining notes are on the crystal's structure and ground state.", "A measured crystal that otherwise matches it is reported with a distortion to a lower symmetry, which the calculated one lacks.", "r²SCAN puts Cu's and Ag's filled d levels too high, so such a compound's gap is typically 0.6 to 1.1 eV too narrow, and can close."], "caution": "Some of these results are doubtful; see the notes after them.", "values": {"host_band_gap_eV": 1.22, "stable_charges": [0], "transition_levels": [], "formation_energy_with_fermi_level_at_valence_band_top_eV": {"0": 0.23, "-2": 3.11}, "formation_energy_with_fermi_level_in_mid_gap_eV": 0.23, "growth_for_these_energies": {"favours_the_defect": "most", "chemical_potentials_from_elements_at_0_K_eV": {"Ag": 0.0, "Cu": -0.21}, "in_equilibrium_with": ["the phases into which the crystal would decompose, in its place", "elemental Ag", "solid Ag₂S from the Materials Project", "solid CuS from our own calculations"]}, "opposite_growth": {"chemical_potentials_from_elements_at_0_K_eV": {"Ag": 0.0, "Cu": -0.17}, "in_equilibrium_with": ["the phases into which the crystal would decompose, in its place", "elemental Ag", "solid Cu₃S₂ (structure by analogy)", "solid CuS from our own calculations"], "adds_to_formation_energy_eV": 0.05}}, "structure": {"cell": {"a": 8.156, "b": 3.98, "c": 6.577}, "sites": [["Ag", "4c", 0.0127, 0.25, 0.1787], ["Cu", "4c", 0.24, 0.25, 0.8015], ["S", "4c", 0.2268, 0.25, 0.4519]], "relaxed_in": "r²SCAN", "starting_structure": "a measured one from the Crystallography Open Database"}, "ground_state": {"method": "r²SCAN", "program": "our DFT code", "energy_above_hull_meV_per_atom": 17, "magnetic_order": "none"}, "notes_on_the_results": {"notes": ["Charges from +2 to −2 were calculated, in a supercell of 48 atoms whose images lie 10.3 Å apart. There, at one mean-value k-point, away from Γ, VASP relaxed 17 defect structures with PBEsol, and then, with r²SCAN, the best at each charge that the defect held. A relaxation stops, often at its first step in the second functional, once it is predicted to gain under 4 meV more in the first or 8 meV in the second, and that gain is counted. One that runs out of steps may have up to 50 meV left. The size correction (after Kumagai and Oba) uses a static permittivity of 12 to 22 by axis. Of two sites it is on the one that is lowest at a charge of 0, by 0.00 eV in PBEsol. Its other charges were started only there, and on another site its levels may differ.", "The defect is neutral at every Fermi level, with no level in the gap. No negative state was found to be stable in the gap (though the crossing (0/−2) lies only 0.22 eV inside the conduction band).", "At a charge of 0, it has 3 S at 2.45 to 2.53 Å and 2 Ag at 2.92 Å, where Cu had 3 S at 2.24 to 2.30 Å and 2 Ag at 2.87 Å.", "At a charge of −2 it or the atoms near it can rearrange, but the best such structure that was found misses being stable by 0.43 eV where it comes nearest: it has 3 S at 2.49 to 2.55 Å and 4 Ag at 2.79 to 2.98 Å, where Cu had 3 S at 2.24 to 2.30 Å and 4 Ag at 2.87 to 2.95 Å, and lies 0.3 Å off the site.", "These energies put the crystal 17 meV per atom above its competing phases of other formulas, which is within the functional's error, so it is taken as level with them, which narrows the chemical potentials' range or fixes them.", "At a charge of −2 at least one starting structure didn't settle, or rearranged the whole cell, and is left out. Where Ag has a partly filled d or f shell, its levels are less sure, since r²SCAN misplaces such a shell.", "The remaining notes are on the crystal's structure and ground state.", "The crystal's relaxation began in space group Pmc2_1 with 12 atoms in the primitive cell, and ended within 0.03 Å of the higher symmetry of space group Pnma."], "on_the_method": {"known_error": "This sort of defect wasn't checked systematically, but donors' levels deeper than 0.1 eV were 0.4 eV from measured ones on average, and anion vacancies' 0.6 eV; formation energies were 0.5 eV off for Schottky and Frenkel pairs, nearly all in halides, and a like calculation of neutral oxygen vacancies was 0.8 eV off."}}, "run_times": {"this_property": ["Our DFT code, r²SCAN single point, 2 runs (12 atoms): 11 s (54 k-points) and 27 s (200 k-points) on 4 vCPUs (AMD EPYC).", "Our DFT code, HSE06 single point with band energies (12 atoms, 72 k-points, bands at 2 k-points): 1.9 min on 16 vCPUs (AMD EPYC).", "Our DFT code, r²SCAN single point with band energies (12 atoms, 108 k-points, bands at 4 k-points): 17 s on 4 vCPUs (AMD EPYC).", "Our DFT code, r²SCAN DFPT Γ-point phonons, permittivity and Born charges with their ground state (12 atoms, 200 k-points, further k-points of its own for the field's response): 2.9 min on 16 vCPUs (AMD EPYC).", "pydefect, finite-size charge corrections, 14 runs: 2 to 3 s each on 4 vCPUs (AMD EPYC), summing to 31 s.", "Its runs, timed or not, include those on the perfect crystal, and any on an element, but not those behind its hull of competing phases."]}}